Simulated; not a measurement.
{"step": "Al(EtCp)I* → AlI* + (EtCp)*", "abbreviations": {"EtCp": "ethylcyclopentadienyl, C7H9"}, "face": "CoAl(110)", "about": "Part of a network of reactions for the thermal atomic layer deposition of CoAl on itself. The slab was cut from the crystal at rev-vdW-DF2's lattice (a = 2.839 Å), and is 6.2 Å thick, with its lowest 50% of atoms held and Al and Co outermost. It's the face that NiAl and RhAl have lowest in rev-vdW-DF2, and its surface energy is 5% above that of CoAl's own lowest, (210), at the middle of the film's range of chemical potentials. In rev-vdW-DF2's tests of this slab with Cl, CO and an adatom, a finer k-mesh than the energies' moved an energy of adsorption by up to 0.02 eV (0.8%), a wider cell (where the site was the same) by 0.006 eV (0.3%), and more held layers by 0.04 eV (1.9%), where the percentages are of those energies' mean size. The clean slab has no moment in rev-vdW-DF2, but r²SCAN+rVV10 has a magnetic state that is 41 meV an atom lower, which isn't used.", "method": "Plane-wave PAW DFT in our DFT code. rev-vdW-DF2 made the structures and vibrations, from starts that learned potentials proposed, and r²SCAN+rVV10, optB88-vdW and RPBE are single points on those structures. optB88-vdW is close kin to rev-vdW-DF2, so their agreement shows little, and RPBE has no dispersion, so it binds large fragments too weakly. A star marks what is adsorbed. Each fragment is alone in its cell on a clean face, where a film that grows is crowded and rough. Energies are electronic, with no zero-point energy unless they say so. The slab is Al32Co32, with its lowest 32 atoms held, in a cell of 0.91 nm² by 25 Å, with a dipole correction. Its k-mesh is 2×2 shifted for structures and 3×3 shifted for energies, which are extrapolated from a Gaussian smearing of 0.2 eV. Each energy had a search for lower electronic states. rev-vdW-DF2's also tested for a magnet, and the other methods have spin only where it found one. Wavenumbers are with the slab held still, so by the reduced mass the stretch of a bond to one of its atoms is too low, by up to about half where that atom is much the lighter. Reactants and products are each at their lowest found, and apart, from runs that aren't among those timed here. Atoms count as bonded within 1.22 times the sum of their covalent radii plus 0.1 Å, and hollows of different stacking aren't told apart.", "search": "The learned potential PET-MAD began 32 scans, and refined the lowest, which it also tried at 24 other places. Another learned potential climbed from 32 copies of the lowest tops. DFT tried 2 of the lowest paths, and a lower one may exist. Moves between sites and conformers are taken to be faster than the step. One calculator jumped between all these structures, which is the likely cause of any warning on its trajectory's energy.", "known_errors": ["Against 15 barriers of small molecules on Ru, Rh, Ir and NiAl, derived from measurements (three are those of functionals that match molecular beams, one of them RPBE), the mean absolute error was 0.41 eV (46% of the mean size) in rev-vdW-DF2, 0.50 (55%) in r²SCAN+rVV10, 0.35 (39%) in optB88-vdW and 0.16 (18%) in RPBE. On average rev-vdW-DF2 put the 7 from the gas 0.56 eV (77%) too low, the 5 splittings on the surface 0.29 eV (31%) too low and the 3 recombinations 0.28 eV (22%) too high. In rev-vdW-DF2, 29 differences between them of over 0.2 eV (0.87 on average) were 58% off, and 86% had the right sign. So rev-vdW-DF2 missed our pass mark (0.2 eV and 25%, with differences under 50% off and 85% right in sign). RPBE met it. Trends between faces are barely tested. No measured case had a halogen, a precursor or a large ligand, or was on Mo or a silicide.", "In all 26 whole reactions that were checked against tabulated enthalpies (of metal halides, carbonyls and RuO₄), all four methods put the way from the gaseous precursor to the film too far uphill, by a mean 1.6 to 1.9 eV a molecule (47% to 57% of the mean size). Their spread doesn't show this error, and how it's shared among the steps is unknown.", "A random 162 steps were searched again on PET-MAD alone, about three times as hard and from another seed. In rev-vdW-DF2 its top was over 0.1 eV lower (about 14% of a typical barrier) in 24, and that much higher in 11. Only 10 of the lower ones were converged saddles that lead to the products, and those were at most 0.5 eV lower.", "As a test of the program alone, VASP made r²SCAN+rVV10 single points on the same structures for 1099 steps of smaller fragments without spin. Its barriers differed from our DFT code's by a mean 0.004 eV (0.6% of their mean size), and by at most 0.03."], "outcome": "The top is a saddle that was converged on DFT's forces, with a negative curvature along its mode. DFT relaxations from its two sides gave the structures before and after it. Those could stop at 0.05 eV/Å, so either may be a shelf and no true minimum.", "top_above_the_reactants_eV": {"rev-vdW-DF2": 0.52, "r²SCAN+rVV10": 0.59, "optB88-vdW": 0.49, "RPBE": 0.33, "range": "0.26 eV, 54% of their mean size (0.10 eV without RPBE)"}, "reaction_energy_eV": {"rev-vdW-DF2": 0.1, "r²SCAN+rVV10": 0.23, "optB88-vdW": 0.05, "RPBE": -0.16, "range": "0.39 eV, 289% of their mean size (0.18 eV without RPBE)", "signs": "differ, but only by RPBE's"}, "rates": {"about": "By transition-state theory, at kT/h over the highest in free energy of the top and the two sides, with no tunnelling, diffusion or count of equivalent paths. Where two fragments meet, a constant is per site, and is to be multiplied by both coverages. The adsorbate's atoms vibrate harmonically on a rigid slab, with imaginary modes and those under 50 cm⁻¹ raised to that, which understates the entropy of what is loosely bound.", "°C": [200, 300, 400], "forward": {"rev-vdW-DF2_zero_point_change_to_the_top_eV": -0.01, "rev-vdW-DF2_prefactor_over_the_top_at_300_°C_per_s": "8.2e+12", "log10_rate_constant_per_s": {"rev-vdW-DF2": [7.5, 8.4, 9.1], "r²SCAN+rVV10": [6.7, 7.8, 8.6], "optB88-vdW": [7.8, 8.7, 9.4], "RPBE": [9.5, 10.1, 10.5], "range": [2.8, 2.3, 1.9], "range_without_RPBE": [1.1, 0.9, 0.8]}}, "backward": {"rev-vdW-DF2_zero_point_change_to_the_top_eV": -0.01, "rev-vdW-DF2_prefactor_over_the_top_at_300_°C_per_s": "9.1e+11", "log10_rate_constant_per_s": {"rev-vdW-DF2": [7.6, 8.4, 8.9], "r²SCAN+rVV10": [8.3, 8.9, 9.4], "optB88-vdW": [7.3, 8.2, 8.7], "RPBE": [6.8, 7.7, 8.4], "range": [1.5, 1.2, 1.0], "range_without_RPBE": [1.0, 0.7, 0.7]}}}, "in_rev-vdW-DF2": {"apart": {"Al(EtCp)I*": "Al to 2 Al and 2 Co; C to 1 Co (×2); C to 1 Al and 1 Co (×2); C to 1 Al", "AlI*": "Al to 2 Al and 2 Co", "(EtCp)*": "C to 1 Co (×2); C to 1 Al and 1 Co"}, "along_the_path": {"before": {"eV_against_the_top_on_the_structures_mesh": -0.52, "parting_Al1–C16_Å": 2.2, "bonded": "Al to 2 Al and 2 Co; C to 1 Co (×2); C to 1 Al and 1 Co (×2); C to 1 Al"}, "top": {"eV_against_the_top_on_the_structures_mesh": 0.0, "parting_Al1–C16_Å": 3.19, "bonded": "Al to 2 Al and 2 Co; C to 1 Co (×2); C to 1 Al and 1 Co (×2); C to 1 Al"}, "after": {"eV_against_the_top_on_the_structures_mesh": -0.31, "parting_Al1–C16_Å": 3.68, "bonded": "Al to 2 Al and 2 Co; C to 1 Co (×3); C to 1 Al and 1 Co; C to 1 Al"}}, "at_the_top": {"bonds_to_the_slab_Å": {"Al1–Co(s)": [2.33, 2.34], "Al1–Al(s)": [2.64, 2.79], "C9–Co(s)": [2.09], "C10–Co(s)": [2.12], "C10–Al(s)": [2.43], "C12–Co(s)": [2.27], "C12–Al(s)": [2.29], "C14–Co(s)": [2.03], "C16–Al(s)": [2.37]}, "own_bonds_Å": {"C2–C6": 1.53, "C6–C9": 1.52, "C9–C10": 1.45, "C10–C12": 1.5, "C12–C14": 1.44, "C9–C16": 1.48, "C14–C16": 1.44, "Al1–I18": 2.52}, "bader_charge_e": -0.27, "bader_charges_e": {"Al1": 1.35, "C2": 0.03, "C6": 0.05, "C9": -0.12, "C10": -0.26, "C12": -0.35, "C14": -0.12, "C16": -0.32, "I18": -0.71}, "work_function_eV": {"clean": 5.0, "with_it": 4.46}, "d_band_centre_of_the_bonded_atoms_when_clean_eV": -0.72, "moment_of_the_cell_μB": 1.89, "largest_move_of_a_slab_atom_Å": 0.29, "wavenumbers_cm-1": "67i 23 30 72 95 99 132 146 155 177 199 200 255 286 333 405 430 548 571 642 711 740 756 773 817 866 871 933 937 999 1020 1031 1036 1118 1167 1230 1270 1282 1293 1336 1353 1361 1423 1442 1447 2897 2942 2943 3009 3016 3025 3029 3051 3104", "structure_Å": "Al1 0.00 0.00 1.68; C2 1.74 -3.47 4.38; H3 0.95 -3.91 5.01; H4 2.68 -4.00 4.60; H5 1.85 -2.42 4.68; C6 1.37 -3.61 2.90; H7 0.40 -3.11 2.72; H8 1.23 -4.67 2.64; C9 2.44 -3.02 2.00; C10 3.72 -3.68 1.83; H11 3.91 -4.65 2.30; C12 4.78 -2.63 1.87; H13 5.80 -2.85 2.20; C14 4.17 -1.35 2.11; H15 4.66 -0.50 2.59; C16 2.75 -1.57 2.07; H17 2.10 -0.86 2.59; I18 -0.25 0.25 4.18; Al(s) -1.55 1.10 -0.15; Al(s) 1.77 -1.26 -0.07; Co(s) 0.97 1.06 -0.18; Co(s) -0.66 -1.25 -0.17; Co(s) 2.65 -3.61 0.01; Al(s) 5.14 -3.66 -0.14; Co(s) 4.28 -1.32 0.08"}}, "doubts": ["Some of these results are doubtful; see the notes after them."], "notes_on_the_results": {"doubts": ["Al(EtCp)I* has a ring that lies on the slab, and holds its Al by only one carbon, so it's well on the way to splitting.", "The top has a moment, but r²SCAN+rVV10 would make the whole slab a magnet. So that method ran without spin, and its energy includes rev-vdW-DF2's change with spin, of -0.03 eV."]}, "run_times": ["a search for a fragment's poses with the learned potential PET-MAD (82 atoms): 700 s on 16 vCPUs (AMD EPYC).", "a search for a step's saddles with the learned potential PET-MAD (82 atoms): 1,596 s on 16 vCPUs (Intel Xeon).", "rev-vdW-DF2 search for a saddle and its ends in our DFT code, with the learned potential PET-MAD choosing the steps (82 atoms): 358 s on 16 vCPUs (AMD EPYC).", "rev-vdW-DF2 relaxation of a slab in our DFT code (64 atoms): 17 s on 16 vCPUs (AMD EPYC).", "rev-vdW-DF2 single point on a slab in our DFT code, with a search for lower electronic states, 4 runs (64 to 82 atoms): 11 to 474 s each on 16 vCPUs (AMD EPYC).", "r²SCAN+rVV10 single point on a slab in our DFT code, with a search for lower electronic states, 2 runs (64 to 82 atoms): 66 to 196 s each on 16 vCPUs (AMD EPYC).", "optB88-vdW single point on a slab in our DFT code, with a search for lower electronic states, 2 runs (64 to 82 atoms): 23 to 1,045 s each on 16 vCPUs (AMD EPYC, Intel Xeon).", "RPBE single point on a slab in our DFT code, with a search for lower electronic states, 2 runs (64 to 82 atoms): 18 to 811 s each on 16 vCPUs (AMD EPYC).", "searches for saddles and their ends with a learned potential, and not DFT (82 atoms): 8 s on one shared H100.", "rev-vdW-DF2 force constants of an adsorbate by finite differences in our DFT code, 3 runs (82 atoms): 470 to 822 s each on 16 vCPUs (AMD EPYC, Intel Xeon)."]}